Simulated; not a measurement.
{"formula": "SbOF", "space_group": "P2_1/c", "property": "effective masses", "method": {"name": "r²SCAN+rVV10 without spin–orbit coupling or phonons, as the bare bands' conductivity masses, averaged over each edge's carriers at 300 K", "program": "The DFT code and BoltzTraP2 26.3.1", "known_error": "In our tests against HSE06 with spin–orbit coupling, r²SCAN's mean masses were 8% off for the electrons of 12 semiconductors and 13% off for the holes of nine, which were mostly too light."}, "notes": ["The layers lie in the bc plane.", "A carrier's mass is the harmonic mean over directions.", "The distance to the next band is the least at one k-point, among the states within 0.1 eV of the edge.", "Spin–orbit coupling on its heavy atoms can change the masses markedly.", "Coordinates of k are in the reciprocal axes of the conventional cell.", "The remaining notes are on the crystal's structure and ground state.", "The gap in r²SCAN+rVV10 is typically 20 to 30% too narrow, by our tests."], "caution": "The crystal's structure or ground state is in some doubt; see the notes after the results.", "values": {"electron_mass_mₑ": 0.84, "electron_masses_by_direction_mₑ": {"at 5° from [10−1]": 0.6, "at 4° from [101]": 0.81, "along b": 1.6}, "electron_mass_within_layers_mₑ": 0.91, "electron_density_of_states_mass_mₑ": 2.9, "effective_density_of_conduction_states_at_300_K_per_cm3": 1.2e+20, "conduction_bottom_at": "near k = (0.27, 0.23, −0.06)", "distance_to_the_next_conduction_band_eV": 0.02, "hole_mass_mₑ": 2.0, "hole_masses_by_direction_mₑ": {"at 9° from the normal to the ab plane": 1.1, "along b": 2.4, "at 9° from a": 6.1}, "hole_mass_within_layers_mₑ": 1.6, "hole_density_of_states_mass_mₑ": 3.4, "effective_density_of_valence_states_at_300_K_per_cm3": 1.6e+20, "valence_top_at": "zone-boundary point k = (0.5, 0, 0)", "distance_to_the_next_valence_band_eV": 0.16}, "structure": {"cell": {"a": 6.433, "b": 4.58, "c": 6.356, "beta": 103.05}, "sites": [["Sb", "4e", 0.2162, 0.0648, 0.1959], ["O", "4e", 0.033, 0.2088, 0.8774], ["F", "4e", 0.3175, 0.7135, 0.9695]], "relaxed_in": "r²SCAN+rVV10", "starting_structure": "a calculated one from the Alexandria database"}, "ground_state": {"method": "r²SCAN+rVV10", "program": "dft", "energy_above_hull_meV_per_atom": 25, "magnetic_order": "none"}, "notes_on_the_results": {"notes": ["The remaining notes are on the crystal's structure and ground state.", "The crystal lies 25 meV per atom above another structure of this formula, a measured one (COD 1528321) in space group Pnma, whose strongest bonds, judged by their lengths, form chains."]}, "run_times": {"this_property": ["r²SCAN+rVV10 single point with band energies, 5 runs (12 atoms, 54 k-points): from 7 s (bands at 88 k-points) to 19 s (bands at 320 k-points) on 16 vCPUs (Intel Xeon), summing to 59 s.", "r²SCAN+rVV10 single point with band energies (12 atoms, 54 k-points, bands at 2 k-points): 11 s on 4 vCPUs (Intel Xeon).", "BoltzTraP2, band interpolation and Boltzmann transport (12 atoms, 5 bands, 597 irreducible k-points): 6 s on 4 vCPUs (AMD EPYC).", "Together these used 17 vCPU-minutes."]}}